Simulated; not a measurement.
{"formula": "La5Au2O2", "space_group": "Fmmm", "property": "plasma frequency and Fermi velocity", "method": {"name": "r²SCAN+rVV10", "program": "The DFT code and BoltzTraP2 26.3.1", "known_error": "In our tests on 28 metals, its plasma frequencies missed the measured ones by 13% in the median and were mostly too high, most of all in the magnets Fe and FeSn, at 1.7 and 2.6 times the measured."}, "notes": ["BoltzTraP2 interpolated the bands from 613 irreducible k-points. The sums over the Fermi surface are at 300 K, without spin–orbit coupling. The plasma frequency is Drude's, unscreened. All electrons are taken to have one mean free path λ, which isn't calculated. Correlations that make electrons heavier are left out.", "These are the figures of the magnetic order that is given, and can change much with that order."], "caution": "The crystal's structure or ground state is in some doubt; see the notes after the results.", "values": {"plasma_frequency_eV": 1.78, "rms_fermi_velocity_1e5_m_per_s": 2.49, "resistivity_times_mean_free_path_1e-16_ohm_m2": 41.8, "lowest_plasma_frequency_eV": 1.3, "highest_plasma_frequency_eV": 2.14, "resistivity_times_mean_free_path_along_best_axis_1e-16_ohm_m2": 30.0, "resistivity_times_mean_free_path_along_worst_axis_1e-16_ohm_m2": 72.1, "spin_polarisation_of_current_percent": -19}, "structure": {"cell": {"a": 9.881, "b": 10.05, "c": 19.034}, "sites": [["La", "8f", 0.25, 0.25, 0.25], ["La", "8h", 0, 0.1831, 0], ["La", "8i", 0, 0, 0.2301], ["La", "16n", 0.2144, 0, 0.395], ["Au", "16m", 0, 0.2321, 0.3515], ["O", "8d", 0.25, 0, 0.25], ["O", "8g", 0.159, 0, 0]], "relaxed_in": "r²SCAN+rVV10", "starting_structure": "a calculated one from the Alexandria database"}, "ground_state": {"method": "r²SCAN+rVV10", "program": "dft", "energy_above_hull_meV_per_atom": 39, "magnetic_order": "ferromagnetic", "kind_of_order_is_decided_in_this_method": false}, "notes_on_the_results": {"notes": ["The plasma frequency is 2.14 eV along b, 1.80 along a and 1.30 along c, with a root mean square of 1.78.", "The resistivity times λ is 30.0 × 10⁻¹⁶ Ω m² along b, 40.6 along a and 72.1 along c, with a harmonic mean of 41.8.", "The mean plasma frequency is 1.13 eV for the majority spin and 1.37 eV for the minority spin, which add in squares. In these sums the two spins have 0.22 and 0.30 states per eV and atom, with root-mean-square velocities of 2.43 and 2.52 × 10⁵ m/s. With one relaxation time, the current's spin polarisation is 19%, in favour of the minority spin.", "The remaining notes are on the crystal's structure and ground state.", "The magnetic order is undecided, since a rougher run with opposed spins, which are slight within the atomic spheres, ended near or below parallel spins and wasn't followed up. DFT often gives a metal weak moments that the real one lacks, so this one's may not be real."]}, "run_times": {"this_property": ["r²SCAN+rVV10 single point with band energies, 7 runs (18 atoms, 192 k-points, spin-polarised): from 65 s (bands at 40 k-points) to 3.5 min (bands at 613 k-points) on 16 vCPUs (AMD EPYC), summing to 17 min.", "BoltzTraP2, band interpolation and Boltzmann transport, 4 runs (18 atoms): from 3 s (18 bands, 102 irreducible k-points) to 6 s (18 bands, 613 irreducible k-points) on 4 vCPUs (AMD EPYC), summing to 16 s.", "Together these used 4.4 vCPU-hours."]}}